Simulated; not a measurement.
{"formula": "Cr2MnFeN", "space_group": "P4/mmm", "property": "magnetic ground state among collinear orders", "method": {"name": "r²SCAN", "program": "dft", "known_error": "On metals of V to Ni other than oxides and halides in our tests, it told rightly whether a magnet has a net moment or is an antiferromagnet in 82 of 96, made strong magnets' net moments 14% too large on average, and gave moments to 13 of 22 that have no magnetic order. Its competing phases and elements may have used any of our builds. Put on one zero, their energies agreed within 0.13 meV per atom in nine of ten, but about one magnetic run in fifty ended in another state."}, "notes": ["The moments are spins alone, and a site's is that within a sphere whose radius is about 0.4 of its atom's shortest bond.", "The polarisation is averaged over about 0.1 eV.", "Moments that are too large can reverse the polarisation's sign, as they do in iron.", "In our tests r²SCAN made most magnetic metals' net moments too large, a few by over half. A weak moment can be several times too large, and even a large one may not be real.", "r²SCAN puts the magnetic metals Cr, Fe and Co too low in energy beside many of their compounds, so this crystal's energy above the hull may be too high."], "caution": "Some of these results are doubtful; see the notes after them.", "values": {"magnetic_order": "ferrimagnetic", "kind_of_order_is_decided_in_this_method": true, "net_moment_μB_per_formula_unit": 0.84, "magnetisation_T": 0.17, "site_moments_μB": {"Cr": -2.05, "Mn": 3.76, "Fe": 1.93, "N": 0.16}, "spin_polarisation_at_fermi_level_percent": 24, "list_of_orders": [{"order": "the ground state's order (spins opposed in all of the Cr–Mn pairs at 2.73 Å, all of the Cr–Fe pairs at 2.73 Å, none of the Fe–Mn pairs at 2.74 Å, none of the bridged Fe–Fe pairs at 3.86 Å and none of the bridged Cr–Cr pairs at 3.87 Å)", "energy_meV_per_magnetic_atom": 0}, {"order": "spins opposed in half of the Cr–Mn pairs at 2.73 Å, half of the Cr–Fe pairs at 2.73 Å, none of the Fe–Mn pairs at 2.74 Å, none of the bridged Fe–Fe pairs at 3.86 Å and none of the bridged Cr–Cr pairs at 3.87 Å", "energy_meV_per_magnetic_atom": 77}, {"order": "spins opposed in half of the Cr–Mn pairs at 2.73 Å, half of the Cr–Fe pairs at 2.73 Å, none of the Fe–Mn pairs at 2.74 Å, all of the bridged Fe–Fe pairs at 3.86 Å and none of the bridged Cr–Cr pairs at 3.87 Å", "energy_meV_per_magnetic_atom": 86}, {"order": "Cr and Fe opposed to Mn (spins opposed in all of the Cr–Mn pairs at 2.73 Å, none of the Cr–Fe pairs at 2.73 Å, all of the Fe–Mn pairs at 2.74 Å, none of the bridged Fe–Fe pairs at 3.86 Å and none of the bridged Cr–Cr pairs at 3.87 Å)", "energy_meV_per_magnetic_atom": 92}, {"order": "Fe opposed to Mn (spins opposed in all of the Cr–Mn pairs at 2.73 Å, none of the Cr–Fe pairs at 2.73 Å, all of the Fe–Mn pairs at 2.74 Å, none of the bridged Fe–Fe pairs at 3.86 Å and none of the bridged Cr–Cr pairs at 3.87 Å) (0.6 μB on Cr)", "energy_meV_per_magnetic_atom": 161}, {"order": "spins opposed in half of the Cr–Mn pairs at 2.73 Å, half of the Cr–Fe pairs at 2.73 Å, half of the Fe–Mn pairs at 2.74 Å, all of the bridged Fe–Fe pairs at 3.86 Å and all of the bridged Cr–Cr pairs at 3.87 Å", "energy_meV_per_magnetic_atom": 173}]}, "structure": {"cell": {"a": 3.871, "c": 3.862}, "sites": [["Cr", "2e", 0, 0.5, 0.5], ["Mn", "1a", 0, 0, 0], ["Fe", "1c", 0.5, 0.5, 0], ["N", "1d", 0.5, 0.5, 0.5]], "relaxed_in": "r²SCAN", "starting_structure": "a calculated one from the Alexandria database"}, "ground_state": {"method": "r²SCAN", "program": "dft", "energy_above_hull_meV_per_atom": 163}, "notes_on_the_results": {"notes": ["By their coarse meshes of k-points, the list's energies can be several meV off.", "Spins are opposed in all of the Cr–Fe pairs at 2.73 Å and in all of the Cr–Mn pairs at 2.73 Å. The pairs that N bridges at over 140° are Fe–N–Fe at 3.86 Å (180°), all parallel; and Cr–N–Cr at 3.87 Å (180°), all parallel.", "This is the lowest state found from 18 collinear starts. The list's distances and energies, per Cr or Mn or Fe atom, are from rougher runs with fewer k-points, on the structure relaxed from parallel spins. Some spins of a parallel start turned over by themselves, so there is no relaxed parallel state to compare with. The list leaves out further states, from +121 up."]}}